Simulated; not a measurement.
{"step": "Ni(acac)2* + H* → Ni(acac)* + Hacac*", "abbreviations": {"Hacac": "acetylacetone (enol), C5H8O2", "acac": "acetylacetonate, C5H7O2"}, "face": "NiSi₂(111)", "about": "Part of a network of reactions for the thermal atomic layer deposition of NiSi2 on itself. In rev-vdW-DF2 it had the lowest surface energy of 18 endings of 9 low-index faces that aren't polar, each in its smallest cell, at chemical potentials midway between those of the film's equilibria with its two neighbouring solids. In rev-vdW-DF2's tests of this slab with Cl, CO and an adatom, a finer k-mesh than the energies' moved an energy of adsorption by up to 0.02 eV (2.5%), a wider cell (where the site was the same) by 0.009 eV (1.1%), and more held layers by 0.01 eV (1.2%), where the percentages are of those energies' mean size.", "method": "Plane-wave PAW DFT in our DFT code. rev-vdW-DF2 made the structures and vibrations, from starts that learned potentials proposed, and r²SCAN+rVV10, optB88-vdW and RPBE are single points on those structures. optB88-vdW is close kin to rev-vdW-DF2, so their agreement shows little, and RPBE has no dispersion, so it binds large fragments too weakly. A star marks what is adsorbed. Each fragment is alone in its cell on a clean face, where a film that grows is crowded and rough. Energies are electronic, with no zero-point energy unless they say so. The slab is Ni48Si96, with its lowest 72 atoms held, in a cell of 1.54 nm² by 30 Å, with a dipole correction. Its k-mesh is 2×2 shifted for structures and 2×2 shifted for energies, which are extrapolated from a Gaussian smearing of 0.2 eV. Each energy had a search for lower electronic states. rev-vdW-DF2's also tested for a magnet, and the other methods have spin only where it found one. Wavenumbers are with the slab held still, so by the reduced mass the stretch of a bond to one of its atoms is too low, by up to about half where that atom is much the lighter. Reactants and products are each at their lowest found, and apart, from runs that aren't among those timed here. For a metal complex that any cycle doses, a whole silane, H2, O2, O3 and N2O, that is only among the forms in which it lands from the gas. Atoms count as bonded within 1.22 times the sum of their covalent radii plus 0.1 Å, and hollows of different stacking aren't told apart.", "search": "The learned potential PET-MAD began 64 scans, and refined the lowest. Another learned potential climbed from 32 copies of the lowest tops. DFT tried 2 of the lowest paths, and a lower one may exist. Moves between sites and conformers are taken to be faster than the step. One calculator jumped between all these structures, which is the likely cause of any warning on its trajectory's energy.", "known_errors": ["Against 15 barriers of small molecules on Ru, Rh, Ir and NiAl, derived from measurements (three are those of functionals that match molecular beams, one of them RPBE), the mean absolute error was 0.41 eV (46% of the mean size) in rev-vdW-DF2, 0.50 (55%) in r²SCAN+rVV10, 0.35 (39%) in optB88-vdW and 0.16 (18%) in RPBE. On average rev-vdW-DF2 put the 7 from the gas 0.56 eV (77%) too low, the 5 splittings on the surface 0.29 eV (31%) too low and the 3 recombinations 0.28 eV (22%) too high. In rev-vdW-DF2, 29 differences between them of over 0.2 eV (0.87 on average) were 58% off, and 86% had the right sign. So rev-vdW-DF2 missed our pass mark (0.2 eV and 25%, with differences under 50% off and 85% right in sign). RPBE met it. Trends between faces are barely tested. No measured case had a halogen, a precursor or a large ligand, or was on Mo or a silicide.", "In all 26 whole reactions that were checked against tabulated enthalpies (of metal halides, carbonyls and RuO₄), all four methods put the way from the gaseous precursor to the film too far uphill, by a mean 1.6 to 1.9 eV a molecule (47% to 57% of the mean size). Their spread doesn't show this error, and how it's shared among the steps is unknown.", "A random 162 steps were searched again on PET-MAD alone, about three times as hard and from another seed. In rev-vdW-DF2 its top was over 0.1 eV lower (about 14% of a typical barrier) in 24, and that much higher in 11. Only 10 of the lower ones were converged saddles that lead to the products, and those were at most 0.5 eV lower.", "As a test of the program alone, VASP made r²SCAN+rVV10 single points on the same structures for 1099 steps of smaller fragments without spin. Its barriers differed from our DFT code's by a mean 0.004 eV (0.6% of their mean size), and by at most 0.03."], "outcome": "On the lowest proposed path DFT couldn't converge this step's saddle, so the barrier is only an estimate, which may be too high or too low. The top is no stationary point: DFT relaxed it with its reacting coordinates held where PET-MAD's path was highest, and with springs on any other bond within the adsorbate that was about to part. ", "reaction_energy_eV": {"rev-vdW-DF2": -1.5, "r²SCAN+rVV10": -0.99, "optB88-vdW": -1.36, "RPBE": -1.17, "range": "0.51 eV, 41% of their mean size (0.51 eV without RPBE)", "signs": "agree"}, "in_rev-vdW-DF2": {"apart": {"Ni(acac)2*": "Ni to 1 Ni and 1 Si; C to 1 Si; O to 1 Si", "H*": "H to 1 Si", "Ni(acac)*": "Ni to 3 Ni and 4 Si; C to 1 Si; O to 1 Si (×2)", "Hacac*": "O to 1 Si; C to 1 Si"}, "at_the_top": {"bonds_to_the_slab_Å": {"Ni1–Ni(s)": [2.62], "Ni1–Si(s)": [2.62, 2.76], "C6–Si(s)": [2.06], "O7–Si(s)": [1.77], "O15–Si(s)": [1.75], "C22–Si(s)": [2.09], "H30–Ni(s)": [1.55], "H30–Si(s)": [1.76]}, "own_bonds_Å": {"C2–C6": 1.52, "Ni1–O7": 2.1, "C6–O7": 1.48, "C6–C8": 1.49, "C8–C10": 1.34, "C10–C11": 1.49, "Ni1–O15": 2.01, "C10–O15": 1.38, "C16–C20": 1.5, "Ni1–O21": 1.97, "C20–O21": 1.25, "C20–C22": 1.48, "C22–C24": 1.47, "C24–C25": 1.5, "Ni1–O29": 1.99, "C24–O29": 1.25}, "bader_charge_e": -2.35, "bader_charges_e": {"Ni1": 0.78, "C2": 0.02, "C6": -0.05, "O7": -1.26, "C8": -0.03, "C10": 0.46, "C11": 0.04, "O15": -1.33, "C16": 0.0, "C20": 0.84, "O21": -1.11, "C22": -0.44, "C24": 0.84, "C25": 0.0, "O29": -1.11}, "work_function_eV": {"clean": 4.74, "with_it": 3.86}, "d_band_centre_of_the_bonded_atoms_when_clean_eV": -2.66, "moment_of_the_cell_μB": 1.14, "largest_move_of_a_slab_atom_Å": 0.38, "wavenumbers_cm-1": "49 63 73 92 101 108 112 118 128 149 155 166 174 189 195 213 224 229 244 253 263 284 298 321 364 377 385 405 433 437 487 514 522 564 577 602 658 663 713 793 848 869 893 899 939 953 970 983 1001 1003 1013 1019 1020 1047 1143 1148 1160 1211 1290 1302 1334 1340 1343 1360 1401 1402 1410 1411 1413 1413 1427 1429 1521 1567 1647 1735 2917 2917 2921 2926 2969 2970 2983 2983 2991 2997 3031 3047 3047 3067"}}, "notes": ["Whatever has over nine atoms other than H is in a wider cell than the rest. Each energy is taken against its own cell's clean slab.", "Another path has a saddle in rev-vdW-DF2, at +0.76 eV from this top."], "run_times": ["a search for a fragment's poses with the learned potential PET-MAD (173 atoms): 4,553 s on 16 vCPUs (Intel Xeon).", "a search for a step's saddles with the learned potential PET-MAD (174 atoms): 8,817 s on 16 vCPUs (AMD EPYC).", "rev-vdW-DF2 search for a saddle and its ends in our DFT code, with the learned potential PET-MAD choosing the steps (174 atoms): 5,282 s on 16 vCPUs (AMD EPYC).", "rev-vdW-DF2 relaxation of a slab in our DFT code (144 atoms): 56 s on 16 vCPUs (AMD EPYC).", "rev-vdW-DF2 single point on a slab in our DFT code, with a search for lower electronic states, 3 runs (144 to 174 atoms): 43 to 526 s each on 16 vCPUs (AMD EPYC).", "r²SCAN+rVV10 single point on a slab in our DFT code, with a search for lower electronic states, 2 runs (144 to 174 atoms): 229 to 447 s each on 16 vCPUs (AMD EPYC).", "optB88-vdW single point on a slab in our DFT code, with a search for lower electronic states, 2 runs (144 to 174 atoms): 49 to 310 s each on 16 vCPUs (AMD EPYC).", "RPBE single point on a slab in our DFT code, with a search for lower electronic states, 2 runs (144 to 174 atoms): 35 to 278 s each on 16 vCPUs (AMD EPYC).", "searches for saddles and their ends with a learned potential, and not DFT (174 atoms): 24 s on one shared H100.", "rev-vdW-DF2 force constants of an adsorbate by finite differences in our DFT code, 5 runs (174 atoms): 2,038 to 8,254 s each on 16 vCPUs (AMD EPYC, Intel Xeon)."]}